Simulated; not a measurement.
{"formula": "SrCo2Ga", "space_group": "R-3m", "property": "magnetic ground state among collinear orders", "method": {"name": "r²SCAN", "program": "dft", "known_error": "On metals of V to Ni other than oxides and halides in our tests, it told rightly whether a magnet has a net moment or is an antiferromagnet in 82 of 96, made strong magnets' net moments 14% too large on average, and gave moments to 13 of 22 that have no magnetic order. Its competing phases and elements may have used any of our builds. Put on one zero, their energies agreed within 0.13 meV per atom in nine of ten, but about one magnetic run in fifty ended in another state."}, "notes": ["The moments are spins alone, and a site's is that within a sphere whose radius is about 0.4 of its atom's shortest bond.", "r²SCAN puts the magnetic metals Cr, Fe and Co too low in energy beside many of their compounds, so one that has been made can seem unstable, most of all where that element is among its competing phases.", "Plain r²SCAN's moments in the antiferromagnetic metals that we tested were about right where the measured ones are large, but 1 to 2 μB too high where those are about 2 μB or less. Plain r²SCAN also gives moments, small or large, to many metals that have no magnetic order."], "caution": "Some of these results are doubtful; see the notes after them.", "structure": {"cell": {"a": 4.164, "c": 16.25}, "sites": [["Sr", "3a", 0, 0, 0], ["Co", "6c", 0, 0, 0.1785], ["Ga", "3b", 0, 0, 0.5]], "relaxed_in": "r²SCAN", "starting_structure": "a calculated one from the Alexandria database"}, "values": {"magnetic_order": "antiferromagnetic", "kind_of_order_is_decided_in_this_method": true, "net_moment_μB_per_formula_unit": 0.0, "site_moments_μB": {"Co": [1.67, -1.67], "Ga": [0.05, -0.05]}, "list_of_orders": [{"order": "the ground state's order (spins opposed in none of the Co–Co pairs at 2.43 Å, none at 4.82 Å and all at 5.59 Å)", "energy_meV_per_magnetic_atom": -6.0}, {"order": "parallel spins", "energy_meV_per_magnetic_atom": 0}, {"order": "spins opposed in 1/3 of the Co–Co pairs at 2.43 Å, all at 4.82 Å and 2/3 at 5.59 Å", "energy_meV_per_magnetic_atom": 131}, {"order": "spins opposed in 1/3 of the Co–Co pairs at 2.43 Å, all at 4.82 Å and 1/3 at 5.59 Å", "energy_meV_per_magnetic_atom": 131}, {"order": "spins opposed in all of the Co–Co pairs at 2.43 Å, all at 4.82 Å and all at 5.59 Å (0.7 μB on Co)", "energy_meV_per_magnetic_atom": 374}]}, "ground_state": {"method": "r²SCAN", "program": "dft", "energy_above_hull_meV_per_atom": 112}, "notes_on_the_results": {"notes": ["By their coarse meshes of k-points, the list's energies can be several meV off.", "Spins are parallel out to 4.82 Å, and opposed in all of the Co–Co pairs at 5.58 Å and in all at 5.80 Å. The spins form alternating (001) layers, 5.4 Å apart.", "This is the lowest state found from ten collinear starts. The list's distances and energies, per Co, are from rougher runs with fewer k-points, on the structure relaxed from parallel spins. With the two compared states relaxed and with the full k-points, this state lies 7.1 meV per Co below parallel spins. The list leaves out further states, from +147 up."]}}